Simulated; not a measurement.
{"formula": "Cu2InAlSe2S2", "space_group": "C2", "property": "lattice thermal conductivity", "of": {"temperature_K": 600}, "method": {"name": "the phonons' Boltzmann equation with three-phonon, four-phonon and isotope scattering, and wave-like tunnelling between branches, on forces from r²SCAN", "program": "The DFT code, phono3py 4.13 and FourPhonon 1.3, with our own scripts for the force constants", "known_error": "In our tests near 300 K, some in PBEsol, crystals that were too anharmonic for this method or had imaginary modes came out at 0.3 to 4 times the measured value."}, "notes": ["In and Al are ordered here on sites with like surroundings, over which a real sample may mix them at random. The conductivity is the ordered model's. Scattering by disorder is left out, so the disordered alloy's may be several times lower, above all where it mixes unlike masses.", "An element's sites are numbered in the order in which the structure lists them.", "Wavevectors q are in the reciprocal axes of the conventional cell.", "The remaining notes are on the crystal's structure and ground state.", "r²SCAN puts Cu's and Ag's filled d levels too high, so such a compound's gap is typically 0.6 to 1.1 eV too narrow, and can close."], "caution": "Some of these results are doubtful; see the notes after them.", "values": {"conductivity_W_per_m_K": null}, "structure": {"cell": {"a": 7.822, "b": 11.093, "c": 5.544, "beta": 134.79}, "sites": [["Cu", "2a", 0, 0, 0], ["Cu", "2b", 0, 0.7211, 0.5], ["In", "2a", 0, 0.4867, 0], ["Al", "2b", 0, 0.2293, 0.5], ["Se", "4c", 0.2315, 0.8518, 0.9993], ["S", "4c", 0.2331, 0.1162, 0.478]], "relaxed_in": "r²SCAN", "starting_structure": "a calculated one from the Open Quantum Materials Database"}, "ground_state": {"method": "r²SCAN", "program": "dft", "energy_above_hull_meV_per_atom": 45, "magnetic_order": "none"}, "notes_on_the_results": {"notes": ["The conductivity isn't settled, since in displacements as large as thermal motion's at 600 K the cubic forces are 30.6% of the harmonic ones, and we trust force constants of the lattice at rest only up to 30%. Its phonons' widths are on average 7.1% of their frequencies. The fitted force constants give no imaginary phonon.", "The solution itself came to 2.30 W/(m K), as a mean over directions. That and the figures below may be far off, and count as no values. In our tests, crystals that were too anharmonic mostly came out at 0.4 to 0.9 times their measured conductivities, but CuI at 4 times. The force constants were fitted to the forces in 178 randomly displaced supercells, with Born charges found by perturbation theory with r²SCAN.", "By direction, the solution came to 2.40 W/(m K) along a, 2.16 along b and 2.34 along c.", "The heat capacity is 1.90 MJ/(m³ K). In displacements as large as classical thermal motion's, the cubic forces are 31% of the harmonic ones. The strongest bonds set that figure, which says little of a loosely held atom. Over all the modes, most of which carry little heat, the phonons' widths are on average 7.1% of their frequencies, and would be 4.5% without four-phonon scattering. Four-phonon collisions make 24% of the scattering of those that carry the heat.", "Half of the heat is carried by phonons below 30 cm⁻¹, and nine tenths below 55, in a spectrum that reaches 432 and whose widest gap runs from 320 to 356. Half is carried by free paths of over 76 nm, in modes that hold 0.29% of the heat capacity. Half is carried by phonons that are faster than 2.4 km/s, and half by those that live longer than 27 ps. These medians follow whichever modes still carry the heat, so more scattering can raise them.", "By frequency, 28% of the heat is carried below 20 cm⁻¹, and from there, in steps of 10 cm⁻¹, the shares are 23, 21, 13, 8, 2 and 1%, with 4% above 80. By branch, counted from the lowest at each wavevector, the first 6 carry 40, 34, 19, 1, 1 and 1%, and the other 18 together 3%.", "These are the 8 modes with the largest shares of the heat on this mesh of 1,638 wavevectors, each with its number of equivalent wavevectors, its frequency, speed and lifetime, and their joint share: branch 3 at q = (0, 1/7, 0), ×2, 19 cm⁻¹, 4.5 km/s, 71 ps, 2.8%; branch 1 at q = (1/9, 0, −1/13), ×2, 11 cm⁻¹, 2.7 km/s, 150 ps, 2.8%; branch 2 at q = (1/9, 1/7, −1/13), ×4, 18 cm⁻¹, 3.0 km/s, 75 ps, 2.7%; branch 1 at q = (0, 1/7, 0), ×2, 11 cm⁻¹, 2.7 km/s, 180 ps, 2.6%; branch 2 at q = (0, 1/7, 0), ×2, 12 cm⁻¹, 2.6 km/s, 180 ps, 2.4%; branch 3 at q = (1/9, 0, −1/13), ×2, 24 cm⁻¹, 4.6 km/s, 45 ps, 2.3%; branch 1 at q = (1/9, 1/7, −1/13), ×4, 14 cm⁻¹, 2.1 km/s, 120 ps, 2.1%; branch 3 at q = (1/9, 0, 0), ×2, 30 cm⁻¹, 4.4 km/s, 35 ps, 2.0%. The modes nearest Γ also stand for the longer waves that the mesh misses, so their shares, and those of the lowest frequencies, depend on the mesh. The four-phonon rates are sampled at random, so the lifetime and share of a mode that is scattered mostly that way can be far off.", "It would be 33% higher without four-phonon scattering, the same with one isotope of each element, and the same by relaxation times, which treat every collision as resisting the flow. Tunnelling between modes gives 7% of it, or 0.16 W/(m K), which is left out of the shares of the heat above. Our own correction for the longest sound waves, which phono3py's mesh samples poorly, gives 15% of the conductivity. In grains of 100 nm, whose walls scatter every phonon, it is 1.33 W/(m K), or 58% as much. Of the heat in those grains, tunnelling aside, half is carried below 39 cm⁻¹ and nine tenths below 68, and the lowest three branches carry 88%. With the bulk crystal's tunnelling, the conductivity within such a grain is 1.45 W/(m K) along a, 1.21 along b and 1.40 along c. Tunnelling isn't calculated again for the mean values without four-phonon scattering, with one isotope of each element and in grains, but is held at 0.16 W/(m K).", "By the fitted force constants, the lowest optical mode at Γ is 62 cm⁻¹, with 59% of its kinetic energy on Cu (32% on Cu2 and 26% on Cu1), 20% on Se and 16% on In; and the lowest mode of the waves that double the cell, at q = (1, 0, 1/2), is 50 cm⁻¹, moving the atoms mostly along a, with 37% of its kinetic energy on Se, 32% on Cu (30% on Cu1) and 30% on In.", "At 600 K its phonons are strongly damped. Heat then also shifts their frequencies, which is left out, and can change the value by a third or more.", "A separate calculation of its harmonic spectrum, by frozen waves, found no imaginary mode at its own wavevectors."]}, "run_times": {"this_property": ["Drawing of randomly displaced supercells: 1 s on 4 vCPUs (AMD EPYC).", "r²SCAN single point, 82 runs: from 10 s (40 atoms, 9 k-points) to 35 s (40 atoms, 24 k-points) on 16 vCPUs (AMD EPYC), summing to 20 min.", "r²SCAN single point, 100 runs: from 19 s (24 atoms, 9 k-points) to 82 s (32 atoms, 12 k-points) on 4 vCPUs, summing to 59 min.", "r²SCAN DFPT permittivity and Born charges with their ground state (8 atoms, 128 k-points, 432-point k-mesh for the density and further k-points of its own for the field's response): 84 s on 16 vCPUs (AMD EPYC).", "phono3py and FourPhonon, phonon Boltzmann transport with three-phonon scattering and randomly sampled four-phonon processes, after a fit of force constants to given forces (8 atoms, 1,638 three-phonon q-points): 6.2 min on 16 vCPUs (AMD EPYC).", "Together these used 11 vCPU-hours."]}}